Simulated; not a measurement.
{"formula": "Ba2TiTaS6", "space_group": "R-3m", "property": "effective masses", "method": {"name": "r²SCAN without spin–orbit coupling or phonons, as the bare bands' conductivity masses, averaged over each edge's carriers at 300 K", "program": "The DFT code and BoltzTraP2 26.3.1"}, "notes": ["A carrier's mass is the harmonic mean over directions.", "The distance to the next band is the least at one k-point, among the states within 0.1 eV of the edge.", "Spin–orbit coupling on its heavy atoms can change the masses markedly.", "Coordinates of k are in the reciprocal axes of the conventional cell."], "caution": "Some of these results are doubtful; see the notes after them.", "values": {"electron_mass_mₑ": 0.55, "electron_masses_by_direction_mₑ": {"in the ab plane": 0.54, "along c": 0.58}, "electron_density_of_states_mass_mₑ": 0.97, "effective_density_of_conduction_states_at_300_K_per_cm3": 2.4e+19, "conduction_bottom_at": "zone-boundary point k = (0, 0, 1.5)", "distance_to_the_next_conduction_band_eV": 0.0, "hole_mass_mₑ": 1.5, "hole_masses_by_direction_mₑ": {"in the ab plane": 1.1, "along c": 7.1}, "hole_density_of_states_mass_mₑ": 4.4, "effective_density_of_valence_states_at_300_K_per_cm3": 2.3e+20, "valence_top_at": "near k = (0.33, 0.33, 0.25)", "distance_to_the_next_valence_band_eV": 0.75}, "structure": {"cell": {"a": 6.875, "c": 34.108}, "sites": [["Ba", "6c", 0, 0, 0.1224], ["Ba", "6c", 0, 0, 0.2941], ["Ti", "6c", 0, 0, 0.4188], ["Ta", "3a", 0, 0, 0], ["Ta", "3b", 0, 0, 0.5], ["S", "18h", 0.1661, 0.8339, 0.2092], ["S", "18h", 0.1668, 0.8332, 0.6257]], "relaxed_in": "r²SCAN", "starting_structure": "a calculated one from the Alexandria database"}, "ground_state": {"method": "r²SCAN", "program": "dft", "energy_above_hull_meV_per_atom": 30, "magnetic_order": "none"}, "notes_on_the_results": {"notes": ["The gap of these bands, 0.28 eV, is well under HSE06's with spin–orbit coupling, 0.52, so their edges may be other states than the real ones, or have other shapes.", "The remaining notes are on the crystal's structure and ground state.", "The crystal lies 30 meV per atom above another structure of this formula, one from our own calculations in space group P-3m1.", "In r²SCAN, a gap as narrow as this crystal's is often half the real one, or less."], "on_the_method": {"known_error": "These bands' gap is far from HSE06's, which our tests don't cover, and a light band's mass can then be off by a factor of two or more."}}, "run_times": {"this_property": ["r²SCAN single point with band energies, 6 runs (20 atoms, 49 k-points): from 10 s (bands at 16 k-points) to 45 s (bands at 320 k-points) on 16 vCPUs (AMD EPYC), summing to 2.8 min.", "r²SCAN single point with band energies (20 atoms, 49 k-points, bands at 1 k-point): 13 s on 4 vCPUs (AMD EPYC).", "BoltzTraP2, band interpolation and Boltzmann transport (20 atoms, 4 bands, 604 irreducible k-points): 10 s on 4 vCPUs (AMD EPYC).", "Together these used 47 vCPU-minutes."]}}